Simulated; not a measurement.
{"formula": "Ni4Cu", "space_group": "Immm", "property": "orbital make-up of the electronic states", "method": {"name": "r²SCAN, with Löwdin's projections of the states", "program": "our DFT code", "known_error": "In our tests on 61 crystals, our DFT code and VASP agreed within 0.05 eV on a centre and 1 point on a share nine times in ten, but another choice of orbitals often changes a share by 10 to 60% of itself, and typically moves a centre by 0.1 eV, or by 0.3 for an early metal's d and 0.7 for a metal's p."}, "notes": ["Our DFT code projects the states on free atoms' orbitals, made orthogonal by Löwdin's method, and our own script averages over energy, so counts and shares are approximate.", "A shell's centre is the mean energy of the middle 80% of its filled states, over all its element's atoms, and its marks are the means around their 10% and 90% points. Its count includes its share of the bonds, so a formally empty shell has one too.", "Energies are from the Fermi level, and states are counted down to −12 eV. A shell may have gaps between its marks, so its centre is a mean and needn't be a level. Weight in a distant band can pull a mark far out, and the centre too.", "Densities of states are of both spins, and are converged to about 5%, except beside narrow peaks and in dips. Those at the Fermi level are averaged over about 0.1 eV, so beside a steep edge they take in its tail.", "The rest of the states lies in shells that aren't named, such as most elements' outer s, or in no orbital, as between the atoms. Most metals' empty p shells aren't projected on, so their neighbours' counts and shares take in part of that weight.", "The remaining notes are on the crystal's structure and ground state.", "r²SCAN can give a metal moments that are too large, or that the real one lacks, and can choose the wrong order."], "structure": {"cell": {"a": 2.469, "b": 3.49, "c": 12.376}, "sites": [["Ni", "4i", 0, 0, 0.2009], ["Ni", "4i", 0, 0, 0.3979], ["Cu", "2a", 0, 0, 0]], "relaxed_in": "r²SCAN", "starting_structure": "a calculated one from the Alexandria database"}, "values": {"filled_shells": {"Ni 3d": {"electrons_per_atom": 8.8, "centre_eV": -2.18, "lower_mark_eV": -4.2, "upper_mark_eV": -0.7}, "Cu 3d": {"electrons_per_atom": 9.7, "centre_eV": -3.07, "lower_mark_eV": -4.6, "upper_mark_eV": -1.3}}, "states_at_the_fermi_level_per_eV_per_atom": 0.99, "mean_states_per_eV_per_atom_in_ranges_from_the_fermi_level": {"−1.5 to 0 eV": 1.87, "−0.3 to 0 eV": 1.15, "0 to 0.3 eV": 1.07, "0 to 1.5 eV": 0.57}, "shares_at_the_fermi_level_percent": {"Ni 3d": 85, "Cu 3d": 6, "the rest": 9}, "states_at_the_fermi_level_per_eV_per_atom_of_its_element": {"Ni 3d": 1.05, "Cu 3d": 0.27}}, "ground_state": {"method": "r²SCAN", "program": "our DFT code", "energy_above_hull_meV_per_atom": 35, "magnetic_order": "ferromagnetic"}, "notes_on_the_results": {"notes": ["Within 1.5 eV of the Fermi level the density of states, per eV and atom and averaged over about 0.1 eV, is highest (3.20) at −1.00 eV. Within 1.5 eV of the Fermi level it is lowest (0.28) at the upper end of that range."]}, "run_times": {"this_property": ["Our DFT code, r²SCAN single point with density of states (5 atoms, 15×15×15 k-mesh, 27×27×27 k-mesh for the density of states, spin-polarised): 89 s on 16 vCPUs (AMD EPYC)."]}}